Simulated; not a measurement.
{"formula": "Sc4AuGeO", "space_group": "Cmcm", "property": "optical response and colour of a metal", "method": {"name": "r²SCAN", "program": "dft", "known_error": "In our tests on 21 metals, its reflectance near 633 nm missed the measured one by 4 percentage points in the median, but by 19 to 28 in copper, TiN and AuAl₂, and in an earlier test by 38 in VN."}, "notes": ["The spectrum is that of independent particles, without local fields or spin–orbit coupling. The free electrons' damping isn't calculated, but taken as 0.1 eV. The transitions between bands are smeared by 0.1 eV, and their lifetimes, which would smooth peaks and dips, are left out.", "A reflectance is a flat surface's at normal incidence, and the colour is that of its mirror reflection in daylight. They and ε are means over polarisations. The film is free-standing and has that mean ε, and the sunlight is AM1.5G. The sphere is far smaller than the wavelength, and a value for a range is a mean over photon energy.", "The lowest plasmon is taken as the first energy at which ε₁ rises through zero with an ε₂ under 2, or under 5 if that zero is sharp. The strongest peak of energy loss can lie far higher. Over 8 eV ε₁ often grazes zero, so the plasmon can be many eV wide, and another zero could have counted. Its energy hasn't been tested against measurement."], "structure": {"cell": {"a": 5.993, "b": 14.282, "c": 5.972}, "sites": [["Sc", "4c", 0, 0.0724, 0.25], ["Sc", "4c", 0, 0.4202, 0.25], ["Sc", "8d", 0.25, 0.25, 0], ["Au", "4c", 0, 0.8842, 0.25], ["Ge", "4c", 0, 0.6138, 0.25], ["O", "4c", 0, 0.2522, 0.25]], "relaxed_in": "r²SCAN", "starting_structure": "a calculated one from the Alexandria database"}, "values": {"unscreened_plasma_energy_of_free_electrons_eV": 1.81, "least_unscreened_plasma_energy_over_polarisations_eV": 1.19, "polarisation_of_plasmon_and_onset": "along c", "lowest_plasmon_eV": 13.89, "interband_onset_eV": null, "reflectance_percent": {"450 nm": 40, "550 nm": 46, "633 nm": 49, "650 nm": 49}, "permittivity_at_633_nm": {"ε1": 1.6, "ε2": 16}, "interband_ε2": {"0.5 eV": 20, "0.75 eV": 40, "1 eV": 38, "1.25 eV": 27, "1.5 eV": 18, "2 eV": 15, "3 eV": 11, "5 eV": 6.6}, "colour_CIELAB": {"L*": 73, "a*": 0, "b*": 4, "C*": 4}, "sunlight_absorbed_by_an_opaque_piece_percent": 49, "daylight_through_a_10_nm_film_percent": 31, "width_of_hyperbolic_range_eV": 0.0, "absorption_of_a_small_sphere_in_water_um2_per_um3": {"400 to 700 nm": 18, "700 to 1350 nm": 6.0}, "mean_interband_ε2_from_800_to_2500_nm": 31}, "ground_state": {"method": "r²SCAN", "program": "dft", "energy_above_hull_meV_per_atom": 78, "magnetic_order": "none"}, "notes_on_the_results": {"notes": ["The free electrons' plasma energy is 1.81 eV (1.9 along a, 1.2 along b and 2.2 along c). The plasmon is given for light polarised along c, where the crystal conducts best. That polarisation's ε₁ first rises through zero at 0.31 eV, but with an ε₂ of 32 that is too damped to count as a plasmon. The lowest zero that is sharp, or has little loss, is the plasmon at 13.89 eV.", "Up to 8 eV, the mean ε₂ of the transitions between bands has a local peak of 42 at 0.9 eV. For light polarised along c, the ε₂ of the transitions between bands is already over 1 at 0.3 eV, the lowest energy that is looked at, so no onset is given. A clear window, in which it stays under 1 just above the plasmon, is looked for only where the plasmon lies under 5 eV.", "At 633 nm, by axis, ε is 1.7 + 14i along a, 4.6 + 20i along b and −1.4 + 14i along c. Depending on the polarisation, it reflects 46% along a, 50% along b and 50% along c, a contrast of 4 points.", "The absorption of a small sphere of it in water has no strong, clear peak between 0.5 and 5 eV, but rises to 64 μm² per μm³ by 5 eV. The sphere's plasmon needs ε₁ near −3.5 and a small ε₂.", "From 4.49 eV to 5.73 eV, ε₁ is negative for one polarisation and positive for another, and that is the widest of several such stretches. But to count as hyperbolic it has to be larger in size than ε₂ in both, and no such range is 0.05 eV wide. Within that stretch it comes nearest at 4.68 eV, where ε is −1.6 + 7.8i along a, −0.98 + 8.5i along b and 0.72 + 6.7i along c."]}, "run_times": {"this_property": ["r²SCAN single point with independent-particle optics (14 atoms, 256 k-points, 199 bands, k·p interpolation between the k-points): 3.2 min on 4 vCPUs (Intel Xeon)."]}}